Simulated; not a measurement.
{"property": "core-level binding energies and their shifts (XPS)", "surface": "Ru(0001), with a quarter layer of O in hcp hollows (2×2)", "species": "CF2 (difluorocarbene), adsorbed whole. Its C is bonded to 2 Ru of the surface; 1 of its F is bonded to 1 Ru of the surface.", "structure_from": "r²SCAN+rVV10 in our DFT code relaxed it, after a search with a learned potential. It's the lowest structure found in which the adsorbate stays whole, but the search also met a lower product of a reaction. In that functional it lies at -2.83 eV from the clean slab and the free adsorbate.", "series": ["Core levels after adsorption of CFx on Ru(0001), with a quarter layer of O in hcp hollows (2×2), changing the number of F", "Core levels after adsorption of CF2 on metals with adsorbed O, changing the metal, with its usual cover of O", "Core levels after adsorption of CF2 on the metals, nitrides and oxides that meet in selective deposition, changing the surface", "Core levels after adsorption of CF2 on Ru(0001), changing how the surface is ended"], "slab": "The slab was cut from the bulk crystal, with 4 atomic layers. The lowest 2 are held at the bulk's places. Here its cell has 64 Ru, 4 O, C and 2 F in all, on 1.01 nm², which makes 0.99 of the added species per nm².", "definition": "A binding energy is the energy that takes one electron out of that atom's core shell, with the other electrons relaxed and the nuclei held, as in the main line of an X-ray photoelectron spectrum (XPS). It counts from the Fermi level. For a shift from a gas, the clean face's work function is added. A shift is this line less the other, so that a positive one is a higher binding energy. Its initial-state part is the change in the depth of the shell's Kohn–Sham level without a hole, and its final-state part is the rest, which is negative where the hole is better screened. Satellites, multiplets and vibrations are left out.", "method": "Plane-wave PAW DFT in VASP 6.6.1, in r²SCAN, RPBE and PBEsol, all on that one structure, with a cutoff of 450 eV, real-space projectors, Gaussian smearing of 0.15 eV, a shifted 3×3 mesh, and the Coulomb kernel cut off across the vacuum. The PAW files are Ru, O, C and F. Each energy is the difference of two self-consistent total energies, with and without the hole (ΔSCF). The hole is spherical and has no spin, and the rest of the core is frozen. The runs have no spin. The electron goes to the Fermi level. Our own classical correction, for a charge and its mirror image with the calculated dipole, takes out the repulsion of the hole's periodic images. Charges are Bader's, from critic2, and count the hole's own. They're only a rough guide to a shift, since a hole makes its atom's basin swell, and the border between two atoms of one element moves easily. So a species' gain of Bader electrons overstates what the hole draws from the slab, most of all where its atom is bonded to the surface. A bond here is a distance within about 0.4 Å of the sum of two covalent radii.", "scale": "The calculation gives only differences, so each functional is made to match one measured line of each element, which no shift depends on: F 1s at 694.31 eV in HF gas (as given by Beach, 1985); C 1s at 290.84 eV in CH4 gas (as given by Wang and Chong, 2025); Ru 3d5/2 at 280 eV from the Fermi level in ruthenium (as given by the X-Ray Data Booklet).", "known_errors": "Our lab check was on faces of metals, clean and with atoms or small molecules. r²SCAN missed 19 measured shifts of the substrate's own top atoms by 0.07 eV on average, or 20% of their mean size (RPBE by 0.06 eV and PBEsol by 0.06 eV), and by 0.1 at most, and had the right sign in 15 of the 15 of 0.2 eV or more. It missed 34 binding energies by 0.20 eV on average, or 0.05% (RPBE by 0.26 eV and PBEsol by 0.27 eV), and by 0.7 at most. In a change of those from one species or surface to another it missed by 0.29 eV, or 23% of the changes' mean size. That met our own marks. It had no case like this one, with such a species on this sort of substrate, so these values' errors may be larger. On the molecules by which we chose the PAW files, r²SCAN's shifts differed on average from those of all-electron PySCF, whose whole core relaxes, by 0.03 eV for F (3%; 8 molecules; 0.01 eV in the final-state part alone), 0.05 eV for C (1%; 10 molecules; 0.03 eV in the final-state part alone) and 0.34 eV for Ru (5%; 3 molecules; 0.07 eV in the final-state part alone). In tests on Al, Cu or Ru, a line moved by 0.02 eV on average and 0.07 at most with the holes twice as far apart, at the same coverage (6 holes, in PBEsol); by 0.01 eV on average and 0.02 at most with a finer k-mesh (6 holes, in PBEsol); by 0.04 eV on average and 0.14 at most with a cutoff of 600 eV and exact projectors (6 holes, in r²SCAN). At the top of a tall species the holes' distance moved one by 0.11 eV. No thicker slab of a metal was tested. No shift of a surface species from a free molecule was checked against measurements, and such a one also has the error of the face's vacuum level. The lines are for this coverage, and include the field of the species in the other cells. In three PBEsol tests outside metals, a quarter of the coverage moved a line by 0.14 to 0.37 eV, or 14 to 27% of the species' change to the vacuum level. A line also depends on its structure: bonds 0.02 Å shorter moved one molecule's Hf 4f by 0.22 eV.", "substrate": {"about": "Its own lines are of a hole in a supercell of 96 atoms of the bulk crystal, at the slab's calculated lattice. The scales' crystals have lattices of their own, so even a pure metal's line can differ a little from the one that sets its scale.", "binding_energy_eV": {"Ru 3d5/2": {"r²SCAN": 279.99, "RPBE": 280.0, "PBEsol": 279.99}}, "clean_face's_work_function_eV": {"r²SCAN": 5.21, "RPBE": 5.02, "PBEsol": 5.3}, "work_function_with_the_species_in_r²SCAN_eV": 5.47}, "lines": [{"line": "F 1s", "atom": "F1", "which_is": "F in CF2, bonded to C, and to Ru of the surface", "atoms_like_it_with_itself": 1, "bond_lengths_ang": {"C": [1.42], "surface Ru": [2.4]}, "height_over_the_clean_face's_outermost_heavy_atom_ang": 1.0, "binding_energy_eV": {"r²SCAN": 685.41, "RPBE": 685.39, "PBEsol": 685.46}, "shifts": [{"from": "free CF2's F bonded to C", "eV": {"r²SCAN": -4.87, "RPBE": -4.94, "PBEsol": -4.77}, "initial-state_part_in_r²SCAN_eV": -0.91, "final-state_part_in_r²SCAN_eV": -3.96}], "in_r²SCAN": {"bader_charge_without_and_with_the_hole_e": [-0.64, 0.01], "species'_gain_of_bader_electrons_with_the_hole": 0.62, "correction_for_the_hole's_images_already_included_eV": -0.02}}, {"line": "C 1s", "atom": "C2", "which_is": "C in CF2, bonded to 2 F, and to 2 Ru of the surface", "atoms_like_it_with_itself": 1, "bond_lengths_ang": {"F": [1.33, 1.42], "surface Ru": [2.04, 2.04]}, "height_over_the_clean_face's_outermost_heavy_atom_ang": 0.5, "binding_energy_eV": {"r²SCAN": 286.72, "RPBE": 286.72, "PBEsol": 286.92}, "shifts": [{"from": "free CF2's C bonded to 2 F", "eV": {"r²SCAN": -6.27, "RPBE": -6.13, "PBEsol": -5.89}, "initial-state_part_in_r²SCAN_eV": -0.44, "final-state_part_in_r²SCAN_eV": -5.83}], "in_r²SCAN": {"bader_charge_without_and_with_the_hole_e": [0.88, 0.25], "species'_gain_of_bader_electrons_with_the_hole": 1.06, "correction_for_the_hole's_images_already_included_eV": 0.0}}, {"line": "F 1s", "atom": "F3", "which_is": "F in CF2, bonded to C", "atoms_like_it_with_itself": 1, "bond_lengths_ang": {"C": [1.33]}, "height_over_the_clean_face's_outermost_heavy_atom_ang": 1.6, "binding_energy_eV": {"r²SCAN": 685.85, "RPBE": 685.89, "PBEsol": 685.91}, "shifts": [{"from": "free CF2's F bonded to C", "eV": {"r²SCAN": -4.43, "RPBE": -4.44, "PBEsol": -4.31}, "initial-state_part_in_r²SCAN_eV": -0.96, "final-state_part_in_r²SCAN_eV": -3.47}], "in_r²SCAN": {"bader_charge_without_and_with_the_hole_e": [-0.66, 0.02], "species'_gain_of_bader_electrons_with_the_hole": 0.67, "correction_for_the_hole's_images_already_included_eV": -0.05}}, {"line": "Ru 3d5/2", "atom": "Ru4", "which_is": "surface Ru bonded to O and 9 Ru, and to C of the species", "atoms_like_it_with_itself": 2, "bond_lengths_ang": {"O": [2.04], "Ru": "2.60 to 2.84", "species C": [2.04]}, "height_over_the_clean_face's_outermost_heavy_atom_ang": -1.1, "binding_energy_eV": {"r²SCAN": 280.08, "RPBE": 280.07, "PBEsol": 280.06}, "shifts": [{"from": "the substrate's own line", "eV": {"r²SCAN": 0.08, "RPBE": 0.08, "PBEsol": 0.07}, "initial-state_part_in_r²SCAN_eV": 0.05, "final-state_part_in_r²SCAN_eV": 0.03}], "in_r²SCAN": {"bader_charge_without_and_with_the_hole_e": [0.32, -0.01], "correction_for_the_hole's_images_already_included_eV": 0.0}}, {"line": "Ru 3d5/2", "atom": "Ru5", "which_is": "surface Ru bonded to 9 Ru, and to F of the species", "atoms_like_it_with_itself": 1, "bond_lengths_ang": {"Ru": "2.55 to 2.72", "species F": [2.4]}, "height_over_the_clean_face's_outermost_heavy_atom_ang": -1.2, "binding_energy_eV": {"r²SCAN": 279.56, "RPBE": 279.58, "PBEsol": 279.61}, "shifts": [{"from": "the substrate's own line", "eV": {"r²SCAN": -0.43, "RPBE": -0.41, "PBEsol": -0.38}, "initial-state_part_in_r²SCAN_eV": -0.36, "final-state_part_in_r²SCAN_eV": -0.07}], "in_r²SCAN": {"bader_charge_without_and_with_the_hole_e": [0.12, -0.17], "correction_for_the_hole's_images_already_included_eV": 0.0}}], "agreement_of_the_functionals": {"shifts_whose_sign_they_agree_on": 4, "shifts_whose_sign_they_disagree_on": 0, "other_shifts_within_0.1_eV_of_zero_in_one_or_more": 1, "their_mean_span": "0.15 eV, or 5% of the shifts' mean size"}, "clean_face's_top_atoms'_binding_energies_in_r²SCAN_eV": ["Ru bonded to O and 9 Ru, 1.1 Å deep: 280.10", "Ru bonded to 9 Ru, 1.2 Å deep: 279.49", "Ru bonded to 12 Ru, 3.2 Å deep: 280.20"], "structure": {"about": "In Å, with z along the outward normal. The atoms with lines are numbered, and the rest of the species and the slab's nearest atoms follow.", "cell_ang": [[10.788, 0.0, 0.0], [-5.394, 9.343, 0.0], [0.0, 0.0, 20.0]], "atoms": ["F1 0.00 0.00 0.00", "C2 -1.14 0.66 -0.54", "F3 -1.81 1.05 0.55", "Ru4 -0.68 1.90 -2.09", "Ru5 0.73 -0.42 -2.25", "Ru -1.98 -0.36 -2.09", "O 0.82 2.74 -1.00", "Ru 0.73 -2.00 -4.25", "Ru 2.10 0.37 -4.25", "Ru -0.66 0.38 -4.26", "Ru -3.28 1.89 -2.20", "Ru -1.96 2.67 -4.27", "Ru -1.96 4.25 -2.26", "Ru 2.00 -2.80 -2.17", "Ru 3.43 -0.33 -2.17", "Ru -0.54 -2.81 -2.17", "Ru 2.16 1.88 -2.17", "Ru 0.73 2.70 -4.33", "Ru 0.73 4.33 -2.16", "O -1.96 -2.08 -1.00", "O 3.43 -1.98 -1.04"]}, "run_times": ["the ground state of a slab in VASP, in PBEsol and then RPBE and then r²SCAN (71 atoms): 1,871 s on 16 vCPUs (AMD EPYC).", "a core hole of a slab in VASP, in PBEsol and then RPBE and then r²SCAN, 5 runs (71 atoms): 1,252 to 1,796 s each on 16 vCPUs (AMD EPYC, Intel Xeon)."]}